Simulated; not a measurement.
{"formula": "AgNiF4", "space_group": "Cmmm", "property": "orbital make-up of the electronic states", "method": {"name": "r²SCAN+U (U = 2.4 eV on Ni), with Löwdin's projections of the states", "program": "our DFT code", "known_error": "In our tests on eleven compounds of Cr to Ni, VASP's U, which acts on other orbitals than our DFT code's, gave the d states 1 to 9 points more of the valence edge, in one made the lowest empty state another band's, and moved the d states' centre up by up to 0.4 eV and the anion's p down by up to 0.6 in the five where those were compared, while another choice of orbitals often changes a share by 10 to 60% of itself."}, "notes": ["Our DFT code projects the states on free atoms' orbitals, made orthogonal by Löwdin's method, and our own script averages over energy, so counts and shares are approximate.", "A shell's centre is the mean energy of the middle 80% of its filled states, over all its element's atoms, and its marks are the means around their 10% and 90% points. Its count includes its share of the bonds, so a formally empty shell has one too.", "What a shell has below the lowest energy that is counted, as in the 2s bands of N, O and F, is left out, so its count can be short.", "Energies are from the Fermi level, and states are counted down to −12 eV. A shell may have gaps between its marks, so its centre is a mean and needn't be a level. Weight in a distant band can pull a mark far out, and the centre too.", "The U lowers the filled states of the shell that it acts on and raises the empty ones, so these figures depend on its size.", "Densities of states are of both spins, and are converged to about 5%, except beside narrow peaks and in dips. Those at the Fermi level are averaged over about 0.1 eV, so beside a steep edge they take in its tail.", "The rest of the states lies in shells that aren't named, such as most elements' outer s, or in no orbital, as between the atoms. Most metals' empty p shells aren't projected on, so their neighbours' counts and shares take in part of that weight.", "The remaining notes are on the crystal's structure and ground state.", "r²SCAN+U can choose the wrong magnetic order, or give one to a crystal that really has none."], "caution": "The crystal's structure or ground state is in some doubt; see the notes after the results.", "structure": {"cell": {"a": 6.764, "b": 7.072, "c": 3.21}, "sites": [["Ag", "2a", 0, 0, 0], ["Ni", "2c", 0.5, 0, 0.5], ["F", "4g", 0.3119, 0, 0], ["F", "4j", 0, 0.2279, 0.5]], "relaxed_in": "r²SCAN+U (U = 2.4 eV on Ni)", "starting_structure": "a calculated one from the Open Quantum Materials Database"}, "values": {"filled_shells": {"Ag 4d": {"electrons_per_atom": 9.3, "centre_eV": -2.66, "lower_mark_eV": -5.3, "upper_mark_eV": -0.8}, "Ni 3d": {"electrons_per_atom": 8.1, "centre_eV": -2.81, "lower_mark_eV": -5.8, "upper_mark_eV": -1.3}, "F 2p": {"electrons_per_atom": 5.7, "centre_eV": -3.93, "lower_mark_eV": -5.9, "upper_mark_eV": -1.6}}, "states_at_the_fermi_level_per_eV_per_atom": 0.18, "mean_states_per_eV_per_atom_in_ranges_from_the_fermi_level": {"−1.5 to 0 eV": 0.57, "−0.3 to 0 eV": 0.35, "0 to 0.3 eV": 0.18, "0 to 1.5 eV": 0.11}, "shares_at_the_fermi_level_percent": {"Ag 4d": 50, "F 2p": 38, "Ni 3d": 8, "the rest": 3}, "states_at_the_fermi_level_per_eV_per_atom_of_its_element": {"Ag 4d": 0.55, "Ni 3d": 0.092, "F 2p": 0.11}}, "ground_state": {"method": "r²SCAN+U", "program": "our DFT code", "energy_above_hull_meV_per_atom": 68, "magnetic_order": "ferrimagnetic"}, "notes_on_the_results": {"notes": ["Within 1.5 eV of the Fermi level the density of states, per eV and atom and averaged over about 0.1 eV, is highest (1.22) at −1.20 eV. Within 1.5 eV of the Fermi level it is lowest (0.000) at the upper end of that range.", "The remaining notes are on the crystal's structure and ground state.", "Another structure of this formula, one from Alexandria in space group P2_1/c, lies 45 meV per atom below the crystal.", "The electrons with a U may settle in several states, and this is the lowest that a search found in this cell.", "The crystal comes out as a metal with its U, which suits insulators: a U favours moments, and an order of charges or orbitals that would open a gap can be missed."]}, "run_times": {"this_property": ["Our DFT code, r²SCAN+U single point with density of states (6 atoms, 539 k-points, 3,920-point k-mesh for the density of states, spin-polarised): 22 s on 16 vCPUs (AMD EPYC)."]}}